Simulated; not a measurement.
{"series": "B in place of the X (X is the site's own atom), at the dangling bond that H114 leaves in a stack of HfO₂/SiO₂ on Si(001), and in stacks of the same bonding, by the channel's share of Ge", "what_changes": "the channel's share of Ge", "about": "These values are gathered from the members' own records, and the series may have further members that aren't given here. A pair of members is compared in the methods that have both. The methods disagree on it if two put it in opposite orders, each by more than any stated margin, and it's otherwise too close to tell if one is within that margin. Signs are counted likewise. A percentage is null where the mean size is within the margin. Agreement between methods doesn't show that they're right.", "quantities": [{"quantity": "the energy that passivation takes up, in eV, with atoms exchanged with their elements and the Fermi level at mid-gap in the material that each member names", "methods_and_checks": [{"for": ["0%: a dangling bond on Si, backed by two Si and one O, with Si"], "about": "Plane-wave PAW DFT, with waves that fade out about a cutoff of 510 eV and end at 561, the one k-point (¼, ¼, ¼) and 0.01 eV of Gaussian smearing. The meta-GGA r²SCAN and the screened hybrid HSE06 each relaxed all the atoms, at a fixed lattice. The learned potential PET-MAD proposed the forms. Each defect is in its lowest held charge, and a group such as OH is whole unless a note says otherwise. A layer's band edges are calculated apart, in the same functional on a k-mesh, and lined up by the potential at its inner atoms. They are the bulk material's, and lack a thin layer's confinement, though a monolayer's are those of the lone sheet. A crystal's have r²SCAN's shift from spin–orbit coupling, which nothing else has, and a glass's lie in the tails of its bands. Against 10 measured activation energies of H₂'s reaction with dangling bonds and of the H's loss, with zero-point terms, HSE06 was 0.35 eV off on average (16% of their size). That missed our marks, but beat predicting no change between like cases. The others' mean misses were: HISS 0.36 eV (17%), r²SCAN 0.39 eV (18%). At the Si and Ge of a channel, its barriers counted from H₂ in the gas were on average 0.33 eV too low (21%), and its energies to free an H atom 0.48 eV too high (18%). Some of the measured barriers count from H₂ dissolved in the oxide, which could move that first error by 0.1 eV (6%) either way. Those are all in Si, SiGe, SiC or SiO₂, and no other material's, passivant's or step's energy was checked. r²SCAN's anharmonic X–H stretches were on average 2.6% from 12 measured ones, some of them on free surfaces. That failed our check, as it did no better between like cases than predicting no change. Against 10 measured levels of dangling bonds at Si and SiC under SiO₂, HSE06 was 0.58 eV off on average (28% of the gap). That failed our check, as it did no better between like cases than predicting no change. On Si its +1/0 levels were on average 0.31 eV too low (28%), and its 0/−1 levels 0.13 eV too high (12%). On SiC those of a C adatom over a second-layer C, which may not be the measured centre, were 2.01 eV too high (62%). Against 46 measured levels of main-group defects in bulk crystals, placed in the middle of such stacks' channels, HSE06 gave a value for 43, and was 0.13 eV off on average (7% of the gap). That missed our marks, but beat predicting no change between like cases. Against 24 measured levels of transition metals placed likewise, HSE06 was 0.18 eV off on average (13% of the gap). That passed our check. Against 9 measured levels in insulators, which are less surely assigned, HSE06 gave a value for 7, and was 0.54 eV off on average (8% of the insulator's calculated gap), mostly too low. That missed our marks, but beat predicting no change between like cases. Against 36 measured valence offsets at insulators, HSE06 was 0.73 eV off on average (36% of their size), mostly too low. That missed our marks, but beat predicting no change between like cases. HSE06's isotropic hyperfine couplings were a median of 22% from 9 measured ones. That missed our marks, but beat predicting no change between like cases. For HfO₂/SiO₂ on Si(001), the HSE06 barrier for holes from Si into amorphous SiO₂, as a mean over its interfaces, is 0.61 eV (14%) under the median of 4 laboratories' measurements. For HfO₂/SiO₂ on Si(001), the HSE06 barrier for holes from amorphous HfO₂ into amorphous SiO₂, as a mean over its interfaces, is 0.54 eV (53%) under the median of 2 laboratories' measurements. For HfO₂/SiO₂ on Si(001), the HSE06 barrier for electrons from the valence edge of Si into amorphous SiO₂, as a mean over its interfaces, is 0.63 eV (15%) under the median of 2 laboratories' measurements. "}, {"for": ["25%: a dangling bond on Si, backed by two Ge and one O, with Si₀.₇₅Ge₀.₂₅"], "about": "Plane-wave PAW DFT, with waves that fade out about a cutoff of 510 eV and end at 561, the one k-point (¼, ¼, ¼) and 0.01 eV of Gaussian smearing. The meta-GGA r²SCAN and the screened hybrid HSE06 each relaxed all the atoms, at a fixed lattice. The learned potential PET-MAD proposed the forms. Each defect is in its lowest held charge, and a group such as OH is whole unless a note says otherwise. A layer's band edges are calculated apart, in the same functional on a k-mesh, and lined up by the potential at its inner atoms. They are the bulk material's, and lack a thin layer's confinement, though a monolayer's are those of the lone sheet. A crystal's have r²SCAN's shift from spin–orbit coupling, which nothing else has, and a glass's lie in the tails of its bands. Against 10 measured activation energies of H₂'s reaction with dangling bonds and of the H's loss, with zero-point terms, HSE06 was 0.35 eV off on average (16% of their size). That missed our marks, but beat predicting no change between like cases. The others' mean misses were: HISS 0.36 eV (17%), r²SCAN 0.39 eV (18%). At the Si and Ge of a channel, its barriers counted from H₂ in the gas were on average 0.33 eV too low (21%), and its energies to free an H atom 0.48 eV too high (18%). Some of the measured barriers count from H₂ dissolved in the oxide, which could move that first error by 0.1 eV (6%) either way. Those are all in Si, SiGe, SiC or SiO₂, and no other material's, passivant's or step's energy was checked. r²SCAN's anharmonic X–H stretches were on average 2.6% from 12 measured ones, some of them on free surfaces. That failed our check, as it did no better between like cases than predicting no change. Against 10 measured levels of dangling bonds at Si and SiC under SiO₂, HSE06 was 0.58 eV off on average (28% of the gap). That failed our check, as it did no better between like cases than predicting no change. On Si its +1/0 levels were on average 0.31 eV too low (28%), and its 0/−1 levels 0.13 eV too high (12%). On SiC those of a C adatom over a second-layer C, which may not be the measured centre, were 2.01 eV too high (62%). Against 46 measured levels of main-group defects in bulk crystals, placed in the middle of such stacks' channels, HSE06 gave a value for 43, and was 0.13 eV off on average (7% of the gap). That missed our marks, but beat predicting no change between like cases. Against 24 measured levels of transition metals placed likewise, HSE06 was 0.18 eV off on average (13% of the gap). That passed our check. Against 9 measured levels in insulators, which are less surely assigned, HSE06 gave a value for 7, and was 0.54 eV off on average (8% of the insulator's calculated gap), mostly too low. That missed our marks, but beat predicting no change between like cases. Against 36 measured valence offsets at insulators, HSE06 was 0.73 eV off on average (36% of their size), mostly too low. That missed our marks, but beat predicting no change between like cases. HSE06's isotropic hyperfine couplings were a median of 22% from 9 measured ones. That missed our marks, but beat predicting no change between like cases. For HfO₂/SiO₂ on Si₀.₇₅Ge₀.₂₅(001), the HSE06 barrier for holes from amorphous HfO₂ into amorphous SiO₂, as a mean over its interfaces, is 0.54 eV (53%) under the median of 2 laboratories' measurements. "}], "members": [{"member": "0%: a dangling bond on Si, backed by two Si and one O, with Si", "HSE06": -0.36, "HISS": -0.3, "r²SCAN": -0.29}, {"member": "25%: a dangling bond on Si, backed by two Ge and one O, with Si₀.₇₅Ge₀.₂₅", "HSE06": -0.4, "HISS": -0.35, "r²SCAN": -0.33}], "agreement": {"margin": 0.05, "all methods": {"on_each_member's_sign": {"agree": 2, "disagree": 0}, "on_each_pair's_order": {"agree": 0, "disagree": 0, "too_close_to_tell": 1}}, "HISS against HSE06": {"on_each_member's_sign": {"agree": 2, "disagree": 0}, "on_each_pair's_order": {"agree": 0, "disagree": 0, "too_close_to_tell": 1}, "mean_difference": 0.055, "mean_absolute_difference_as_percent_of_the_mean_size": 14.5, "mean_absolute_difference_in_changes_between_members_as_percent_of_their_mean_size": null}, "r²SCAN against HSE06": {"on_each_member's_sign": {"agree": 2, "disagree": 0}, "on_each_pair's_order": {"agree": 0, "disagree": 0, "too_close_to_tell": 1}, "mean_difference": 0.07, "mean_absolute_difference_as_percent_of_the_mean_size": 18.4, "mean_absolute_difference_in_changes_between_members_as_percent_of_their_mean_size": null}}}]}